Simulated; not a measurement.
{"formula": "Th(SeO3)2", "space_group": "P2_1/c", "property": "electric field gradients and quadrupole couplings", "method": {"name": "r²SCAN", "program": "dft", "known_error": "In our tests on 74 crystals, 83 quadrupole couplings of various elements lay typically 10% from the measured ones, and within 25% four times in five, though small ones can be far off."}, "notes": ["The gradients are for atoms at rest. Vzz is the tensor's principal value of largest size. A coupling is the size of eQVzz/h, for the isotope's tabulated quadrupole moment Q (Stone, IAEA, INDC(NDS)-0833, 2021). A site's number counts its element's sites in the structure's order.", "Spin–orbit coupling is left out, which can move the gradients at and beside Th. In our tests it moved some heavy elements' by next to nothing, and Bi's in Bi₂Se₃ by over half.", "We haven't compared a gradient at Th with measurement, so the known error doesn't cover it.", "The remaining notes are on the crystal's structure and ground state.", "The gap in r²SCAN is typically 20 to 30% too narrow, by our tests."], "caution": "Some of these results are doubtful; see the notes after them.", "structure": {"cell": {"a": 7.206, "b": 10.872, "c": 8.734, "beta": 125.11}, "sites": [["Th", "4e", 0.245, 0.0983, 0.4843], ["Se", "4e", 0.1946, 0.7145, 0.9321], ["Se", "4e", 0.2884, 0.0673, 0.0663], ["O", "4e", 0.0122, 0.6022, 0.916], ["O", "4e", 0.06, 0.7425, 0.208], ["O", "4e", 0.1666, 0.0903, 0.1841], ["O", "4e", 0.3827, 0.6056, 0.9545], ["O", "4e", 0.4083, 0.2085, 0.0987], ["O", "4e", 0.4766, 0.0194, 0.7863]], "relaxed_in": "r²SCAN", "starting_structure": "a calculated one from the Materials Project"}, "values": {"sites": {"Th": {"Vzz_1e21_V_per_m2": 18.6, "asymmetry": 0.84, "isotope": "229Th", "quadrupole_coupling_size_MHz": 1397, "highest_NQR_line_MHz": 379}, "Se1": {"Vzz_1e21_V_per_m2": -36.3, "asymmetry": 0.2}, "Se2": {"Vzz_1e21_V_per_m2": -36.5, "asymmetry": 0.09}, "O1": {"Vzz_1e21_V_per_m2": 13.2, "asymmetry": 0.2, "Vzz_axis": "towards a neighbouring Se", "isotope": "17O", "quadrupole_coupling_size_MHz": 8.19, "highest_NQR_line_MHz": 2.44}, "O2": {"Vzz_1e21_V_per_m2": 13.5, "asymmetry": 0.13, "Vzz_axis": "towards a neighbouring Se", "isotope": "17O", "quadrupole_coupling_size_MHz": 8.39, "highest_NQR_line_MHz": 2.51}, "O3": {"Vzz_1e21_V_per_m2": 13.8, "asymmetry": 0.06, "Vzz_axis": "towards a neighbouring Se", "isotope": "17O", "quadrupole_coupling_size_MHz": 8.53, "highest_NQR_line_MHz": 2.56}, "O4": {"Vzz_1e21_V_per_m2": 13.8, "asymmetry": 0.21, "Vzz_axis": "towards a neighbouring Se", "isotope": "17O", "quadrupole_coupling_size_MHz": 8.51, "highest_NQR_line_MHz": 2.53}, "O5": {"Vzz_1e21_V_per_m2": 13.4, "asymmetry": 0.04, "Vzz_axis": "towards a neighbouring Se", "isotope": "17O", "quadrupole_coupling_size_MHz": 8.29, "highest_NQR_line_MHz": 2.49}, "O6": {"Vzz_1e21_V_per_m2": 13.5, "asymmetry": 0.11, "Vzz_axis": "towards a neighbouring Se", "isotope": "17O", "quadrupole_coupling_size_MHz": 8.39, "highest_NQR_line_MHz": 2.51}}}, "ground_state": {"method": "r²SCAN", "program": "dft", "energy_above_hull_meV_per_atom": 0, "magnetic_order": "none"}, "notes_on_the_results": {"notes": ["By Löwdin's projections, O2's p orbital along the axis of Vzz holds 1.40 electrons, and the two across it 1.77 each on average; O3's p orbital along the axis of Vzz holds 1.40 electrons, and the two across it 1.78 each on average; O4's p orbital along the axis of Vzz holds 1.40 electrons, and the two across it 1.76 each on average. These counts move charge from anions to cations, so they compare only between sites with like neighbours, and to about 0.03 electron. In our tests such counts followed large changes of a gradient, but not always those of about 10%.", "Where the asymmetry is near 1, Vzz's sign and axis say little."]}, "run_times": {"this_property": ["r²SCAN single point with electric field gradients (36 atoms, 90 k-points): 24 s on 16 vCPUs (AMD EPYC).", "r²SCAN single point (36 atoms, 90 k-points): 36 s on 16 vCPUs (AMD EPYC).", "Together these used 16 vCPU-minutes."]}}